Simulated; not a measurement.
{"formula": "Mn2O3F", "space_group": "Amm2", "property": "magnetic ordering temperature, exchange couplings and magnons", "method": {"name": "r²SCAN linear response, with a classical Monte Carlo", "program": "The DFT code and UppASD 6.0.2"}, "notes": ["These values belong to the calculated collinear order, which may well not be the real one, and another order would have others.", "The spins are turned slightly, with all the electrons free to relax, and the energy is mapped on E = −Σ J e·e over pairs of unit vectors, so a positive J favours parallel spins.", "The response leaves out the U with which the crystal was relaxed.", "The model leaves out anisotropy, which can hold a collinear order against a small gain.", "The Curie–Weiss temperature is much rougher than an ordering temperature, and can have the wrong sign where couplings compete.", "A coupling's neighbours are the number of such pairs that an atom of its first site has, on average.", "An element's sites are numbered as they come in the structure.", "The remaining notes are on the crystal's structure and ground state.", "In our tests on oxides, the gap in r²SCAN with a U missed measured ones by 0.5 eV on average, and was about as often too wide as too narrow.", "r²SCAN+U can choose the wrong magnetic order, or give one to a crystal that really has none."], "caution": "Some of these results are doubtful; see the notes after them.", "values": {"neel_temperature_K": null, "mean_field_temperature_K": null, "curie_weiss_temperature_K": -198, "model_keeps_the_order": false, "magnon_bandwidth_meV": null, "mean_spins_with_what_they_induce_μB": {"Mn1": 3.72, "Mn2": 3.08}, "chief_couplings": [{"pair": "Mn1–Mn1", "distance_Å": 2.89, "neighbours": 2, "spins": "parallel", "J_meV": -20.8}, {"pair": "Mn1–Mn1", "distance_Å": 4.67, "neighbours": 4, "spins": "opposed", "J_meV": -1.1}, {"pair": "Mn1–Mn1", "distance_Å": 6.18, "neighbours": 2, "spins": "parallel", "J_meV": -3.5}, {"pair": "Mn2–Mn2", "distance_Å": 2.89, "neighbours": 2, "spins": "parallel", "J_meV": 22.7}, {"pair": "Mn1–Mn2", "distance_Å": 3.42, "neighbours": 4, "spins": "opposed", "J_meV": -10.5}, {"pair": "Mn1–Mn2", "distance_Å": 3.59, "neighbours": 2, "spins": "parallel", "J_meV": 1.9}, {"pair": "Mn1–Mn2", "distance_Å": 3.98, "neighbours": 2, "spins": "parallel", "J_meV": 2.4}]}, "structure": {"cell": {"a": 2.887, "b": 6.184, "c": 6.99}, "sites": [["Mn", "2a", 0, 0, 0], ["Mn", "2b", 0.5, 0, 0.4695], ["O", "2a", 0, 0, 0.3043], ["O", "4e", 0.5, 0.1989, 0.9854], ["F", "2a", 0, 0, 0.6619]], "relaxed_in": "r²SCAN+U (U = 1.7 eV on Mn)", "starting_structure": "a calculated one from the Materials Project"}, "ground_state": {"method": "r²SCAN+U", "program": "dft", "energy_above_hull_meV_per_atom": 34, "magnetic_order": "antiferromagnetic"}, "notes_on_the_results": {"notes": ["In this calculation it is an insulator.", "All of one atom's couplings add up to: Mn1 +8.03, Mn2 +98.6 meV. In such a sum each counts as positive where it favours this order. The model fades them out between 7 and 14 Å, and each sum is of the faded ones, though the chief couplings are given whole. In the model, parallel spins lie 48 meV per spin above this order, with the structure held.", "Cooled in UppASD, the model ends in a spiral or canted state, 5.4 meV per spin below this order. That gain is 16.8% of the cooled state's energy. In that state the Mn1–Mn1 pairs at 2.89 Å that are parallel in this order have a mean cosine of −0.45, and the Mn1–Mn2 pairs at 3.42 Å that are opposed in this order have a mean cosine of −0.53.", "In a classical Monte Carlo (UppASD) the cooled state orders at 153 K, against 273 K in mean field. Since that state isn't the collinear order that was calculated, neither of its temperatures is given as a value. Couplings from small turns may not hold so far from the calculated order, so they suggest only that turning some spins would lower it.", "The response is on a k-mesh of 216 points, with a smearing of 0.05 eV.", "With the same couplings, quantum spins that all had one S would have mean-field and Curie–Weiss temperatures (S + 1)/S times as large as these classical ones. But the model's moments differ in size, and if the real spins do too, no such factor holds.", "For Cr, Mn, Fe and Ni, r²SCAN's couplings are usually too strong (judging by Alaei et al., arXiv:2504.15764). Classical spins order too low, which partly hides that in the temperature."]}, "run_times": {"this_property": ["r²SCAN single point (12 atoms, 126 k-points, spin-polarised, light settings): 31 s on 4 vCPUs (AMD EPYC).", "r²SCAN single point with exchange couplings (12 atoms, 216 k-points, spin-polarised): 3.2 min on 16 vCPUs (Intel Xeon).", "UppASD, classical Heisenberg Monte Carlo temperature scan with the model's ground state (4 spins and 744 couplings per cell, supercells of some thousands of spins): 3.4 min on 2 vCPUs (AMD EPYC).", "Together these used 60 vCPU-minutes."]}}